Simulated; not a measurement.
{"material": "amorphous SiO₂/largely crystalline HfO₂ with an oxide layer of 75% Gd and 25% Li", "family": "dipole layers between amorphous silica and largely crystalline hafnia", "design": {"dopant": "Gd", "codopant": "Li", "share": 25}, "added_cations_1e14_per_cm2": {"Gd": 5.44, "Li": 1.81}, "method": "Learned potentials made this structure. NEP89 quenched the two films, and PET-MAD relaxed them, and then, with every mass set to 25 u, melted the middle of the stack at 5000 K, held it at 3200 K for 4.5 ps, cooled it to 1400 K in 9 ps and then to 100 K, and relaxed it. r²SCAN in VASP at 420 eV (PAW, Γ point, dipole correction) then relaxed it for up to 12 steps, towards 0.12 eV/Å. Atoms tagged 0 stayed where the potentials put them, and those tagged 2 moved as one body. A threshold shift is the vacuum step of a blank, which is the same stack with a layer of HfO₂, less this stack's. The learned potential is poor for open 4f shells, so it melted Y in place of Gd, and only the DFT relaxation tells the two apart. There Gd is trivalent, with its 4f electrons held in the core, so their levels are left out of the gap. Our DFT code has no PAW file of Eu, Gd or Yb with 4f in the core, so VASP calculated these cells. The undoped ones are our DFT code's.", "check_against_measurements": "This method missed its check: for six elements, differences between mean shifts were 0.32 V off, where 0.25 was allowed and predicting no change gives 0.44. That supports a large change's direction, and not its size. The other quantities are unchecked. Measured with Gd alone, in other stacks: about −0.35 V from a cap of unknown dose, though +0.11 V without the gate's silicon overlayer (Caraveo-Frescas et al., Applied Physics Letters, 2012). No measured shift was compared for Li.", "limits": "There is no silicon channel, gate metal or fixed charge, and the layer was put at the interface by hand. The potentials have no explicit long-range electrostatics. PET-MAD's energies favour large dipoles more than r²SCAN's do, so it probably exaggerates differences between layers. The slab's free faces can set its gap. The melt's height is fixed by an assumed volume for each oxide, which the added thickness mostly repeats.", "note": "This is one small glass. Its step scatters from glass to glass by 0.6 to 1.2 V, depending on the layer, so only the mean of many is a prediction. A state's shares are of its weight inside VASP's PAW spheres, and another division would give other shares.", "zero_of_the_shifts": "The blank only adds HfO₂ to HfO₂, which should shift nothing, yet its vacuum step lies 0.26 ± 0.05 V from that of the stack with no layer, for an unknown cause. So the zero of these shifts is unsure by about that much, and those from the blank were mostly more negative than the measured ones.", "threshold_shift_of_all_cells_V": {"mean": -0.629, "standard_error": 0.085, "cells": 126, "mean_from_the_stack_with_no_layer": -0.366}, "r2SCAN": {"vacuum_step_hafnia_less_silica_eV": -0.397, "slab_gap_eV": 4.161, "highest_filled_state_shares": {"O": 0.91, "Si": 0.0, "Hf": 0.09, "Li": 0.0, "Gd": 0.0}, "lowest_empty_state_shares": {"O": 0.13, "Si": 0.0, "Hf": 0.85, "Li": 0.0, "Gd": 0.02}, "threshold_shift_V": -0.554, "largest_force_left_eV_per_angstrom": 0.112, "dopants": {"Gd": {"effective_coordination_number": 5.07, "oxygen_bond_angstrom": 2.282, "share_of_its_oxygens_on_Si": 0.48, "share_of_its_oxygens_on_Hf": 0.63}, "Li": {"effective_coordination_number": 3.44, "oxygen_bond_angstrom": 1.956, "share_of_its_oxygens_on_Si": 0.5, "share_of_its_oxygens_on_Hf": 0.5}}, "Si_O_Si_bridges": 41, "oxygens_on_one_Si": 14, "O_O_bonds": 0}, "structure_from_the_learned_potentials": {"cell_angstrom": [10.5, 10.5, 29.0], "elements": "O O O O Si O O Si O O O Si O O Si O O Si O O O O O O O O O O Si O Si O Si O O Si O Si O O O O Si O Si O O Si O O Si Si Si O O Si O O O O O Si Si O Si Si O Si Si Si O O O O O O O O O O Hf Hf Hf Hf Hf O Hf O O Hf Hf O O O O O O O O Hf O O O Hf Hf O Hf O O Hf Hf O Hf O O Hf O O O O O O Hf O O Hf Hf Hf O O Hf Hf Hf O Hf O O O O O O O O O Li Gd O O Gd O O O Li O O Gd O O Gd Gd O Gd", "tags": "010000101011000010001100101101100111011101101010101010001111111000110110212121212221211122121222221122121221111222212111122112112111222211111221111111111111111111", "positions_angstrom": [[1.927, 1.31, 7.818], [7.373, 9.196, 12.577], [3.949, 4.829, 6.047], [0.362, 1.265, 5.697], [1.901, 1.433, 6.185], [4.692, 8.739, 5.563], [6.294, 6.634, 12.274], [2.369, 4.428, 6.177], [1.426, 0.859, 12.208], [0.579, 6.617, 7.621], [2.317, 6.92, 10.02], [7.247, 5.928, 11.18], [9.398, 4.539, 7.398], [5.057, 4.369, 8.248], [8.849, 8.543, 6.243], [2.846, 0.21, 5.671], [0.744, 9.023, 12.422], [0.757, 1.27, 8.935], [10.086, 7.746, 5.522], [2.122, 8.178, 6.042], [9.197, 0.55, 12.589], [7.433, 7.038, 15.509], [7.41, 8.107, 5.61], [7.438, 3.297, 8.623], [2.803, 3.031, 12.146], [5.612, 6.641, 6.857], [4.741, 7.967, 9.774], [2.871, 9.343, 10.95], [5.364, 5.053, 6.817], [0.158, 3.231, 12.53], [4.06, 2.297, 12.987], [6.166, 9.104, 7.681], [8.04, 3.655, 7.146], [3.562, 1.869, 14.451], [0.194, 5.231, 9.743], [8.86, 8.17, 9.487], [9.86, 1.13, 8.13], [2.179, 5.523, 16.716], [4.431, 0.987, 12.006], [0.973, 2.422, 10.1], [2.357, 2.89, 5.624], [8.464, 9.594, 10.208], [4.986, 6.868, 13.197], [6.804, 4.389, 6.336], [1.333, 2.46, 11.734], [1.598, 4.3, 7.633], [7.044, 1.063, 11.372], [5.981, 8.136, 6.373], [5.354, 2.534, 10.075], [1.528, 5.65, 5.422], [5.482, 1.106, 10.801], [9.491, 1.085, 6.543], [6.048, 3.765, 9.34], [8.904, 10.156, 6.091], [3.611, 9.394, 7.869], [0.962, 7.053, 6.104], [5.462, 3.106, 12.996], [10.354, 7.82, 10.009], [7.909, 6.986, 10.116], [0.82, 10.406, 9.85], [6.254, 4.96, 10.364], [8.099, 10.276, 11.669], [3.437, 7.844, 10.726], [8.875, 8.168, 7.817], [4.966, 9.235, 8.76], [0.256, 5.11, 8.136], [3.692, 7.249, 12.228], [0.795, 6.601, 10.492], [3.306, 9.262, 6.269], [1.431, 9.982, 11.289], [5.308, 10.495, 9.673], [8.444, 2.309, 6.323], [2.504, 6.614, 23.516], [2.576, 0.221, 19.978], [2.5, 1.365, 23.519], [8.092, 3.432, 14.847], [6.002, 9.055, 23.574], [9.588, 7.588, 18.701], [4.249, 1.405, 21.564], [6.827, 7.887, 18.331], [9.503, 5.243, 22.044], [4.252, 2.658, 23.148], [0.753, 7.907, 23.146], [10.192, 4.039, 18.569], [7.751, 7.908, 23.146], [1.246, 0.32, 17.395], [0.934, 6.821, 19.494], [9.791, 3.211, 16.783], [7.751, 1.407, 21.563], [0.752, 2.657, 23.147], [0.762, 0.703, 19.314], [2.503, 9.055, 23.578], [5.73, 2.658, 19.576], [0.754, 4.129, 21.758], [0.748, 1.406, 21.562], [2.503, 3.806, 23.576], [9.501, 6.612, 23.516], [7.749, 6.657, 21.561], [5.329, 8.09, 14.205], [5.831, 9.475, 17.652], [6.0, 6.614, 23.516], [9.502, 3.803, 23.569], [0.505, 1.548, 14.992], [2.505, 10.493, 22.049], [7.256, 8.756, 14.525], [6.002, 1.365, 23.519], [6.002, 5.244, 22.045], [5.9, 4.377, 17.194], [1.811, 8.299, 18.524], [7.877, 6.518, 19.301], [4.231, 1.238, 19.343], [7.752, 9.38, 21.758], [6.002, 10.494, 22.048], [9.503, 9.052, 23.569], [6.003, 3.805, 23.573], [7.55, 1.555, 19.435], [4.25, 6.655, 21.559], [5.971, 0.042, 19.568], [4.438, 8.228, 16.961], [0.881, 2.583, 19.008], [9.329, 0.369, 19.789], [4.252, 4.128, 21.759], [4.252, 7.906, 23.146], [9.334, 9.13, 14.928], [3.99, 0.134, 17.562], [7.753, 2.658, 23.147], [0.156, 10.359, 14.0], [7.686, 3.453, 16.85], [4.252, 9.378, 21.759], [2.381, 5.448, 19.927], [2.559, 9.037, 16.886], [4.699, 4.37, 18.844], [9.504, 10.493, 22.046], [0.756, 9.38, 21.76], [2.503, 5.243, 22.046], [7.752, 4.13, 21.757], [1.91, 4.146, 15.886], [8.42, 5.383, 17.618], [6.116, 5.435, 19.842], [8.428, 3.253, 19.048], [7.385, 1.552, 17.433], [9.502, 1.361, 23.519], [0.751, 6.654, 21.562], [9.694, 5.439, 19.98], [10.019, 1.282, 16.579], [10.427, 3.816, 14.715], [0.832, 5.649, 17.707], [8.252, 4.896, 11.924], [9.392, 7.08, 16.45], [0.735, 6.212, 12.03], [10.438, 6.033, 14.84], [1.653, 9.298, 15.028], [10.06, 4.735, 11.609], [2.261, 6.966, 15.949], [3.616, 5.469, 17.461], [2.535, 1.985, 16.283], [6.689, 9.896, 15.984], [3.517, 2.744, 18.253], [5.306, 6.364, 16.074], [1.462, 7.251, 13.832], [4.51, 5.706, 14.188], [7.512, 3.01, 12.815]]}, "structure_after_r2SCAN": {"cell_angstrom": [10.5, 10.5, 29.0], "elements": "O O O O Si O O Si O O O Si O O Si O O Si O O O O O O O O O O Si O Si O Si O O Si O Si O O O O Si O Si O O Si O O Si Si Si O O Si O O O O O Si Si O Si Si O Si Si Si O O O O O O O O O O Hf Hf Hf Hf Hf O Hf O O Hf Hf O O O O O O O O Hf O O O Hf Hf O Hf O O Hf Hf O Hf O O Hf O O O O O O Hf O O Hf Hf Hf O O Hf Hf Hf O Hf O O O O O O O O O Li Gd O O Gd O O O Li O O Gd O O Gd Gd O Gd", "tags": "010000101011000010001100101101100111011101101010101010001111111000110110212121212221211122121222221122121221111222212111122112112111222211111221111111111111111111", "positions_angstrom": [[1.927, 1.31, 7.818], [7.356, 9.293, 12.459], [3.949, 4.829, 6.047], [0.362, 1.265, 5.697], [1.901, 1.433, 6.185], [4.692, 8.739, 5.563], [6.318, 6.687, 12.198], [2.369, 4.428, 6.177], [1.488, 0.888, 12.151], [0.579, 6.617, 7.621], [2.319, 6.916, 9.92], [7.283, 5.953, 11.144], [9.398, 4.539, 7.398], [5.057, 4.369, 8.248], [8.849, 8.543, 6.243], [2.846, 0.21, 5.671], [0.727, 9.068, 12.367], [0.757, 1.27, 8.935], [10.086, 7.746, 5.522], [2.122, 8.178, 6.042], [9.227, 0.635, 12.456], [7.483, 7.174, 15.31], [7.41, 8.107, 5.61], [7.438, 3.297, 8.623], [2.875, 3.055, 12.053], [5.612, 6.641, 6.857], [4.757, 7.935, 9.723], [2.875, 9.321, 10.9], [5.364, 5.053, 6.817], [0.22, 3.265, 12.433], [4.11, 2.332, 12.937], [6.166, 9.104, 7.681], [8.04, 3.655, 7.146], [3.589, 1.927, 14.392], [0.185, 5.238, 9.731], [8.864, 8.185, 9.465], [9.86, 1.13, 8.13], [2.244, 5.638, 16.602], [4.471, 0.985, 11.999], [1.006, 2.439, 10.053], [2.357, 2.89, 5.624], [8.486, 9.632, 10.124], [5.01, 6.909, 13.114], [6.804, 4.389, 6.336], [1.4, 2.485, 11.672], [1.598, 4.3, 7.633], [7.071, 1.122, 11.238], [5.981, 8.136, 6.373], [5.288, 2.516, 10.001], [1.528, 5.65, 5.422], [5.486, 1.12, 10.768], [9.491, 1.085, 6.543], [6.04, 3.75, 9.338], [8.904, 10.156, 6.091], [3.611, 9.394, 7.869], [0.962, 7.053, 6.104], [5.517, 3.129, 12.908], [10.35, 7.824, 9.998], [7.887, 7.005, 10.048], [0.821, 10.405, 9.826], [6.313, 4.888, 10.409], [8.123, 10.35, 11.558], [3.437, 7.824, 10.649], [8.875, 8.168, 7.817], [4.966, 9.235, 8.76], [0.256, 5.11, 8.136], [3.705, 7.22, 12.137], [0.811, 6.614, 10.449], [3.306, 9.262, 6.269], [1.453, 9.998, 11.255], [5.297, 10.477, 9.68], [8.444, 2.309, 6.323], [2.544, 6.76, 23.307], [2.624, 0.359, 19.792], [2.539, 1.511, 23.31], [8.151, 3.544, 14.734], [6.041, 9.201, 23.366], [9.623, 7.738, 18.562], [4.288, 1.551, 21.356], [6.89, 7.964, 18.073], [9.542, 5.389, 21.836], [4.292, 2.804, 22.94], [0.793, 8.053, 22.938], [10.281, 4.145, 18.438], [7.79, 8.054, 22.937], [1.262, 0.335, 17.245], [0.96, 6.944, 19.324], [9.87, 3.408, 16.646], [7.791, 1.553, 21.355], [0.792, 2.803, 22.938], [0.805, 0.762, 19.133], [2.542, 9.201, 23.369], [5.832, 2.739, 19.347], [0.793, 4.275, 21.55], [0.788, 1.552, 21.354], [2.542, 3.952, 23.367], [9.54, 6.758, 23.308], [7.789, 6.803, 21.353], [5.312, 8.182, 14.07], [5.841, 9.565, 17.514], [6.04, 6.76, 23.308], [9.542, 3.949, 23.361], [0.459, 1.634, 14.893], [2.544, 10.639, 21.841], [7.221, 8.891, 14.402], [6.041, 1.511, 23.31], [6.041, 5.39, 21.837], [5.97, 4.432, 17.048], [1.863, 8.416, 18.396], [7.929, 6.63, 19.116], [4.295, 1.342, 19.181], [7.791, 9.526, 21.55], [6.042, 10.64, 21.84], [9.542, 9.198, 23.361], [6.042, 3.951, 23.364], [7.65, 1.665, 19.239], [4.289, 6.801, 21.351], [6.047, 0.159, 19.37], [4.466, 8.326, 16.858], [0.934, 2.617, 18.708], [9.376, 0.472, 19.624], [4.291, 4.274, 21.55], [4.291, 8.052, 22.938], [9.269, 9.312, 14.836], [4.018, 0.244, 17.422], [7.792, 2.804, 22.938], [0.16, 10.444, 13.934], [7.785, 3.593, 16.719], [4.292, 9.524, 21.551], [2.364, 5.554, 19.754], [2.597, 9.14, 16.762], [4.79, 4.44, 18.68], [9.543, 10.639, 21.838], [0.795, 9.526, 21.551], [2.542, 5.389, 21.837], [7.791, 4.276, 21.549], [1.976, 4.29, 15.727], [8.454, 5.525, 17.444], [6.174, 5.556, 19.648], [8.515, 3.381, 18.908], [7.676, 1.646, 17.233], [9.542, 1.507, 23.31], [0.79, 6.8, 21.353], [9.731, 5.577, 19.79], [9.837, 1.422, 16.456], [10.471, 3.996, 14.576], [0.877, 5.765, 17.56], [8.344, 4.995, 11.897], [9.449, 7.303, 16.295], [0.804, 6.214, 11.979], [10.521, 6.215, 14.724], [1.649, 9.394, 14.915], [10.121, 4.758, 11.535], [2.339, 7.098, 15.874], [3.678, 5.542, 17.35], [2.494, 2.084, 16.216], [6.615, 10.043, 15.83], [3.566, 2.853, 18.154], [5.402, 6.466, 16.008], [1.618, 7.337, 13.728], [4.544, 5.762, 14.121], [7.599, 3.042, 12.711]]}, "run_times": ["melt and quench of 2 cells with the learned potential PET-MAD, 64 runs (162 atoms): 2,185 to 7,418 s each on 4 vCPUs (AMD EPYC, Intel Xeon).", "r²SCAN relaxation in VASP, 126 runs (162 atoms): 1,263 to 5,955 s each on 16 vCPUs (AMD EPYC, Intel Xeon).", "HSE06 single point in VASP, 4 runs (162 atoms): 1,555 to 2,656 s each on 16 vCPUs (AMD EPYC)."]}